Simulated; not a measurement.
{"formula": "CsKCuCl4", "space_group": "P2_1/m", "property": "altermagnetism and spin splitting", "method": {"name": "r²SCAN+U+rVV10 (U = 3 eV on Cu)", "program": "dft", "known_error": "Its classing of a given order agreed with a second analysis for all 137 antiferromagnets in our tests, so it is as sure as the calculated order and structure."}, "notes": ["These values belong to the calculated collinear order, which may well not be the real one, and another order would have others.", "In the calculated order, spins are opposed in half of the Cu–Cu pairs at 5.74 Å and in all at 6.03 Å. The real crystal's pattern can be another.", "The remaining notes are on the crystal's structure and ground state.", "In our tests on five chlorides and bromides, the gap in r²SCAN with a U was up to 1.5 eV too narrow.", "r²SCAN+U+rVV10 can choose the wrong magnetic order, or give one to a crystal that really has none."], "structure": {"cell": {"a": 6.035, "b": 7.29, "c": 9.31, "beta": 100.45}, "sites": [["Cs", "2e", 0.2438, 0.25, 0.4082], ["K", "2e", 0.6715, 0.25, 0.9615], ["Cu", "2e", 0.1264, 0.25, 0.7906], ["Cl", "2e", 0.1926, 0.25, 0.0363], ["Cl", "2e", 0.7979, 0.25, 0.6362], ["Cl", "4f", 0.2798, 0.5177, 0.7463]], "relaxed_in": "r²SCAN+U+rVV10 (U = 3 eV on Cu)", "starting_structure": "a calculated one from the Alexandria database"}, "values": {"is_altermagnet": false, "largest_spin_moment_within_a_sphere_μB": 0.6}, "ground_state": {"method": "r²SCAN+U+rVV10", "program": "dft", "energy_above_hull_meV_per_atom": 34, "magnetic_order": "antiferromagnetic"}, "notes_on_the_results": {"notes": ["It isn't an altermagnet, since a translation takes one spin's atoms to the other's, which makes the two spins' bands the same at every k-point. None of the orders that were searched is one."]}}